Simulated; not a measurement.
{"formula": "Sr4BiNTe", "space_group": "I4mm", "property": "relaxed structure and formation energy", "method": {"name": "r²SCAN+rVV10", "program": "our DFT code", "known_error": "On compounds with a large volume per atom in our tests, it missed measured formation enthalpies by 0.06 eV per atom and volumes by 1.7% on average. Its competing phases and elements may have used any of our builds. Put on one zero, their energies agreed within 0.13 meV per atom in nine of ten, but about one magnetic run in fifty ended in another state."}, "notes": ["A learned potential took the relaxation's first steps, and DFT finished it. No distortion of lower symmetry was looked for, except any that an order of spins or orbitals brings, so the crystal may be unstable against one.", "The values with spin–orbit coupling rest on a further run, with no atom moved. All the others leave it out. In our tests on six compounds, our DFT code and VASP differed by 0.01 eV per atom on average in the coupling's effect on the formation energy.", "The hull is built from a list of measured and predicted phases of these elements, in the same method. Most of those were relaxed by a learned potential and then loosely by DFT, which in a few left the potential's cell as it was.", "Without spin–orbit coupling, which lowers free atoms of Tl, Pb, Bi and Po, the cohesive energy is too high.", "A label such as Sr1 counts that element's sites, in the structure's order.", "Our list of phases has no other structure of this formula, so none was compared.", "Without spin–orbit coupling, the gap in r²SCAN+rVV10 of a compound of Pb, Bi or Po can be far wider than the real one, as it is in PbTe and Bi₂Te₃.", "With spin–orbit coupling a gap in r²SCAN+rVV10 is usually too narrow, so it needn't be nearer the real one than the gap without."], "structure": {"cell": {"a": 5.073, "c": 17.073}, "sites": [["Sr", "2a", 0, 0, 0], ["Sr", "2a", 0, 0, 0.3198], ["Sr", "4b", 0, 0.5, 0.1603], ["Bi", "2a", 0, 0, 0.8003], ["N", "2a", 0, 0, 0.1457], ["Te", "2a", 0, 0, 0.5173]], "relaxed_in": "r²SCAN+rVV10", "before_relaxation": {"source": "a calculated one, made by putting other elements into a structure from the Materials Project or the Crystallography Open Database and relaxing it with the learned potential PET-OMat", "space_group": "I4mm", "cell": {"a": 5.127, "c": 17.309}, "sites": [["Sr", "2a", 0, 0, 0], ["Sr", "2a", 0, 0, 0.3206], ["Sr", "4b", 0, 0.5, 0.1588], ["Bi", "2a", 0, 0, 0.7992], ["N", "2a", 0, 0, 0.1431], ["Te", "2a", 0, 0, 0.5161]]}}, "values": {"formation_energy_eV_per_atom": -1.345, "energy_above_hull_meV_per_atom": 31, "cohesive_energy_eV_per_atom": 3.86, "band_gap_eV": 0.91, "gap_is_direct": false, "least_direct_gap_eV": 1.04, "density_g_per_cm3": 5.3, "volume_Å3_per_atom": 31.38, "magnetic_order": "none", "formation_energy_with_spin_orbit_eV_per_atom": -1.333, "band_gap_with_spin_orbit_eV": 0.68, "least_direct_gap_with_spin_orbit_eV": 0.92, "dimensions_of_bonding": 3, "is_polar": true, "nearest_neighbours_Å": {"Sr–N": 2.49, "Sr–Te": 3.37, "Sr–Bi": 3.41}, "shortest_distances_of_other_pairs_Å": {"Sr–Sr": 3.59}, "lowest_mixture_of_other_formulas": [{"formula": "Sr3BiN", "space_group": "Pm-3m", "share_of_atoms": 0.714, "formation_energy_eV_per_atom": -1.11, "structure_is_from": "the Materials Project"}, {"formula": "SrTe", "space_group": "Fm-3m", "share_of_atoms": 0.286, "formation_energy_eV_per_atom": -2.04, "structure_is_from": "the Materials Project"}], "energy_above_that_mixture_meV_per_atom": 31}, "notes_on_the_results": {"notes": ["Through its 1 N and 4 Te, Sr1 shares faces with 4 Sr, edges with 4 Sr, and corners with 17 Sr (Sr–Te/N–Sr 85 to 180°). Through its 1 N and 1 Te, Sr2 shares corners with 13 Sr (Sr–N/Te–Sr 84 to 180°). Through its 2 N and 2 Te, Sr3 shares faces with 2 Sr, edges with 4 Sr, and corners with 12 Sr (Sr–N/Te–Sr 84 to 169°). That count leaves out Bi.", "The formation energy is relative to fcc Sr (ferromagnetic in r²SCAN+rVV10, unlike the real metal; the moments lower that metal by about 8 meV per Sr atom), rhombohedral Bi, N₂ molecules and trigonal Te.", "No moments survive from a start with parallel spins.", "The band gap is indirect, from Γ to the zone-boundary point k = (0, 0, 1). The least direct gap lies at the zone-boundary point k = (0, 0, 1). Here k is in the reciprocal axes of the conventional cell.", "Spin–orbit coupling changes the gap by at most a third, and on average narrows the direct gaps by under a third of the least one, so the bands are taken not to be inverted by it."]}, "run_times": {"relaxation_and_ground_state": ["Our DFT code, r²SCAN+rVV10 single point, 3 runs (7 atoms): from 8 s (75 k-points) to 19 s (243 k-points) on 4 vCPUs (AMD EPYC), summing to 44 s.", "Our DFT code, r²SCAN+rVV10 relaxation, 2 runs (7 atoms): 15 s (100 k-points, 3 steps) and 20 s (75 k-points, 5 steps) on 4 vCPUs (AMD EPYC).", "Our DFT code, r²SCAN+rVV10 single point with band energies, 2 runs (7 atoms, 100 k-points): 12 s (bands at 6 k-points) and 23 s (bands at 61 k-points) on 4 vCPUs (AMD EPYC).", "Our DFT code, r²SCAN+rVV10+SOC single point with band energies, 2 runs (7 atoms, 75 k-points): 10 s (bands at 9 k-points) and 13 s (with a search for the band edges over many further k-points) on 16 vCPUs (AMD EPYC).", "Together these used 14 vCPU-minutes."]}}